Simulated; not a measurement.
{"formula": "Fe(CO3)2", "space_group": "P-3", "property": "Bader charges", "method": {"name": "r²SCAN+U+rVV10 (U = 2.5 eV on Fe), with Bader's analysis of the density", "program": "our DFT code", "known_error": "In our tests on over 100 crystals, our DFT code's and VASP's mean charges of an element differed by 0.01 e in the median, and by about 0.3 e at most, in perchlorates, where our DFT code's match a calculation with all the electrons."}, "notes": ["A Bader charge is not an oxidation state: in a salt it's usually smaller, and in an alloy it also counts how the atoms share the space.", "Our own script averages the atoms' charges, and gives any maximum of the density on a bond between two like atoms of a non-metal or metalloid to those atoms.", "Electrons between the atoms, as in an electride, count as an atom's unless the density has a maximum there.", "The remaining notes are on the crystal's structure and ground state.", "r²SCAN+U+rVV10 can choose the wrong magnetic order, or give one to a crystal that really has none."], "caution": "The crystal's structure or ground state is in some doubt; see the notes after the results.", "structure": {"cell": {"a": 4.655, "c": 4.909}, "sites": [["Fe", "1a", 0, 0, 0], ["C", "2d", "1/3", "2/3", 0.2308], ["O", "6g", 0.0727, 0.381, 0.2312]], "relaxed_in": "r²SCAN+U+rVV10 (U = 2.5 eV on Fe)", "starting_structure": "a calculated one from the Materials Project"}, "values": {"mean_charges_e": {"Fe": 2.05, "C": 2.43, "O": -1.15}, "mean_basin_volumes_Å3": {"Fe": 7.3, "C": 2.8, "O": 13.2}}, "ground_state": {"method": "r²SCAN+U+rVV10", "program": "our DFT code", "energy_above_hull_meV_per_atom": 100, "magnetic_order": "antiferromagnetic", "kind_of_order_is_decided_in_this_method": false}, "notes_on_the_results": {"notes": ["The remaining notes are on the crystal's structure and ground state.", "The crystal's relaxation moved far from the starting structure.", "The crystal's relaxation began in space group P-1 with 36 atoms in the primitive cell, and ended within 0.03 Å of the higher symmetry of space group P-3.", "The magnetic order is undecided, since the lowest states are too close to rank with confidence.", "The ground state's Fermi level lies about 0.4 eV below a gap of about 1.6 eV, with 2 holes between them for every 18 atoms.", "The crystal comes out as a metal with its U, which suits insulators: a U favours moments, and an order of charges or orbitals that would open a gap can be missed."]}, "run_times": {"this_property": ["Our DFT code, r²SCAN+U+rVV10 single point with Bader charges (36 atoms, 240 k-points, spin-polarised): 6.4 min on 16 vCPUs (AMD EPYC)."]}}